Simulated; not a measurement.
{"formula": "PuSn4Te5", "space_group": "I4/mmm", "property": "relaxed structure and formation energy", "method": {"name": "r²SCAN+rVV10", "program": "dft", "known_error": "On compounds of Pa to Cm in our tests, with or without rVV10, it missed over 50 measured formation enthalpies by 0.07 to 0.08 eV per atom and 147 volumes by 2.2% on average."}, "notes": ["A learned potential took the relaxation's first steps, and DFT finished it. No distortion of lower symmetry was looked for, except any that an order of spins or orbitals brings, so the crystal may be unstable against one.", "The values with spin–orbit coupling rest on a further run, with no atom moved and the spins started along c. All the others leave it out. With Pa to Cm we haven't tested the coupling's effect on the formation energy against measurement, and it can differ much between functionals and between programs.", "The hull is built from a list of measured and predicted phases of these elements, in the same method. Most of those were relaxed by a learned potential and then loosely by DFT, which in a few left the potential's cell as it was.", "In our tests the cohesive energies of Th to Cm missed by up to 1 eV per atom.", "The density takes Pu's mass number as 244.", "The states at the Fermi level are averaged over about 0.1 eV.", "A label such as Sn1 counts that element's sites, in the structure's order.", "Our list of phases has no other structure of this formula, so none was compared.", "A partly filled 5f shell has several states in r²SCAN, and a calculation can end in one that is up to 0.1 eV per atom above the lowest, with another gap and another ranking of the magnetic orders. In our tests, r²SCAN's volumes for metals with moments on plutonium ran from 6% too small to 10% too large.", "The moments on plutonium are the spins alone, without the orbital moment, which opposes the spin and is usually as large or larger. The real moments on plutonium, and their order, may be quite different, and in many such metals they vanish. With five 5f electrons plutonium's real moment is about 1 μB at most, and with six it is zero, so a larger spin here doesn't mean a larger real moment.", "Plutonium has no stable isotope, so this crystal is radioactive.", "r²SCAN+rVV10 can give a metal moments that are too large, or that the real one lacks, and can choose the wrong order."], "caution": "Some of these results are doubtful; see the notes after them.", "structure": {"cell": {"a": 4.487, "c": 31.879}, "sites": [["Pu", "2a", 0, 0, 0], ["Sn", "4e", 0, 0, 0.2016], ["Sn", "4e", 0, 0, 0.3995], ["Te", "2b", 0, 0, 0.5], ["Te", "4e", 0, 0, 0.1009], ["Te", "4e", 0, 0, 0.2999]], "relaxed_in": "r²SCAN+rVV10", "before_relaxation": {"source": "a calculated one from the Alexandria database", "space_group": "I4/mmm", "cell": {"a": 4.518, "c": 32.118}, "sites": [["Pu", "2a", 0, 0, 0], ["Sn", "4e", 0, 0, 0.2014], ["Sn", "4e", 0, 0, 0.4002], ["Te", "2b", 0, 0, 0.5], ["Te", "4e", 0, 0, 0.1001], ["Te", "4e", 0, 0, 0.2999]]}}, "values": {"formation_energy_eV_per_atom": -0.497, "energy_above_hull_meV_per_atom": 58, "cohesive_energy_eV_per_atom": 3.51, "band_gap_eV": 0.0, "states_at_fermi_level_per_eV_per_atom": 0.29, "unenhanced_sommerfeld_coefficient_mJ_per_K2_per_mol_of_atoms": 0.68, "density_g_per_cm3": 7.02, "volume_Å3_per_atom": 32.09, "magnetic_order": "ferromagnetic", "kind_of_order_is_decided_in_this_method": false, "net_moment_μB_per_formula_unit": 5.77, "formation_energy_with_spin_orbit_eV_per_atom": -0.461, "band_gap_with_spin_orbit_eV": 0.0, "states_at_fermi_level_with_spin_orbit_per_eV_per_atom": 0.82, "dimensions_of_bonding": 3, "is_polar": false, "nearest_neighbours_Å": {"Sn–Te": 3.13, "Pu–Te": 3.17}, "neighbours": {"Pu": "6 Te (4 at 3.17 and 2 at 3.22 Å) [PuTe₆ octahedron]", "Sn1": "6 Te (1 at 3.13, 4 at 3.17 and 1 at 3.21 Å) [SnTe₆ octahedron]", "Sn2": "6 Te (4 at 3.17, 1 at 3.18 and 1 at 3.20 Å) [SnTe₆ octahedron]", "Te1": "4 Pu at 3.17 Å and 2 Sn at 3.20 Å", "Te2": "5 Sn (4 at 3.17 and 1 at 3.21 Å) and 1 Pu at 3.22 Å", "Te3": "6 Sn (1 at 3.13, 4 at 3.17 and 1 at 3.18 Å)"}, "lowest_mixture_of_other_formulas": [{"formula": "SnTe", "space_group": "Fm-3m", "share_of_atoms": 0.733, "formation_energy_eV_per_atom": -0.283, "structure_is_from": "the Materials Project"}, {"formula": "Pu3Te4", "space_group": "I-43d", "share_of_atoms": 0.233, "formation_energy_eV_per_atom": -1.486, "structure_is_by_analogy": true}, {"formula": "Sn", "share_of_atoms": 0.033}], "energy_above_that_mixture_meV_per_atom": 58}, "notes_on_the_results": {"notes": ["Through its 6 Te, Pu shares edges with 4 Pu and 8 Sn, and corners with 4 Pu (Pu–Te–Pu 180°) and 2 Sn. Through its 6 Te, Sn1 shares edges with 12 Sn, and corners with 1 Pu and 5 Sn (Sn–Te–Sn 178 to 180°). Through its 6 Te, Sn2 shares edges with 4 Pu and 8 Sn, and corners with 6 Sn (Sn–Te–Sn 180°).", "The formation energy is relative to distorted δ-Pu (not its usual form, antiferromagnetic in r²SCAN+rVV10, unlike the real metal), grey Sn and trigonal Te.", "The magnetic order is undecided, since the lowest states are too close to rank with confidence.", "The magnetic order is in doubt, since the runs that ranked the orders may have filled the orbitals differently.", "Its electrons could fill whole bands, but these overlap the next by at least 0.70 eV. DFT can miss strong correlation in the 5f bands of plutonium, so the real states at the Fermi level may be quite different.", "Spin–orbit coupling's change in the states at the Fermi level is so large that it may come from a sharp peak in the density of states, and is then unreliable."]}, "run_times": {"relaxation_and_ground_state": ["The learned potential PET-OMat, first guess at the structure, which DFT may not use (10 atoms): 12 s on 4 vCPUs (AMD EPYC).", "r²SCAN+rVV10 single point, 6 runs (10 atoms, spin-polarised): from 24 s (25 k-points) to 78 s (128 k-points, light settings) on 4 vCPUs (AMD EPYC), summing to 4.7 min.", "r²SCAN+rVV10 single point, 8 runs (spin-polarised): from 30 s (10 atoms, 200 k-points, light settings) to 8.2 min (20 atoms, 100 k-points, light settings) on 16 vCPUs, summing to 15 min.", "r²SCAN+rVV10 relaxation, 6 runs (spin-polarised): from 59 s (20 atoms, 72 k-points, 3 steps) to 2.2 min (10 atoms, 120 k-points, 9 steps) on 16 vCPUs, summing to 11 min.", "r²SCAN+rVV10 single point with band energies, 5 runs (10 atoms, 256 k-points, spin-polarised): from 35 s (bands at 27 k-points) to 67 s (bands at 25 k-points) on 16 vCPUs, summing to 4.7 min.", "r²SCAN+rVV10 single point with density of states (10 atoms, 81 k-points, 648-point k-mesh for the density of states, spin-polarised): 2.5 min on 16 vCPUs (Intel Xeon).", "r²SCAN+rVV10+SOC single point with density of states (10 atoms, 81 k-points, 648-point k-mesh for the density of states): 2.4 min on 16 vCPUs (AMD EPYC).", "Together these used 9.8 vCPU-hours."]}}